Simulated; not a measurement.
{"step": "Pt(MeCp)(CH3)3* + O* → Pt(cyclo[C(CH2)CHCHCHCH])(CH3)3* + OH*", "abbreviations": {"MeCp": "methylcyclopentadienyl, C6H7"}, "face": "Pt(111)", "about": "Part of a network of reactions for the thermal atomic layer deposition of Pt on itself. The slab was cut from the crystal at rev-vdW-DF2's lattice (a = 3.954 Å), and is 6.8 Å thick, with its lowest 50% of atoms held. In rev-vdW-DF2's tests of this slab with Cl, CO and an adatom, a finer k-mesh than the energies' moved an energy of adsorption by up to 0.02 eV (1.5%), a wider cell (where the site was the same) by 0.03 eV (1.7%), and more held layers by 0.04 eV (2.7%), where the percentages are of those energies' mean size.", "method": "Plane-wave PAW DFT in our DFT code. rev-vdW-DF2 made the structures and vibrations, from starts that learned potentials proposed, and r²SCAN+rVV10, optB88-vdW and RPBE are single points on those structures. optB88-vdW is close kin to rev-vdW-DF2, so their agreement shows little, and RPBE has no dispersion, so it binds large fragments too weakly. A star marks what is adsorbed. Each fragment is alone in its cell on a clean face, where a film that grows is crowded and rough. Energies are electronic, with no zero-point energy unless they say so. The slab is Pt100, with its lowest 50 atoms held, in a cell of 1.69 nm² by 27.5 Å, with a dipole correction. Its k-mesh is 2×2 shifted for structures and 2×2 shifted for energies, which are extrapolated from a Gaussian smearing of 0.2 eV. Each energy had a search for lower electronic states. rev-vdW-DF2's also tested for a magnet, and the other methods have spin only where it found one. Wavenumbers are with the slab held still, so by the reduced mass the stretch of a bond to one of its atoms is too low, by up to about half where that atom is much the lighter. Reactants and products are each at their lowest found, and apart, from runs that aren't among those timed here. For a metal complex that any cycle doses, a whole silane, H2, O2, O3 and N2O, that is only among the forms in which it lands from the gas. Atoms count as bonded within 1.22 times the sum of their covalent radii plus 0.1 Å, and hollows of different stacking aren't told apart.", "search": "The learned potential PET-MAD began 18 scans and 40 guesses with the bonds half made, and refined the lowest, which it also tried at 24 other places. Another learned potential climbed from 32 copies of the lowest tops. DFT tried 2 of the lowest paths, and a lower one may exist. Moves between sites and conformers are taken to be faster than the step. One calculator jumped between all these structures, which is the likely cause of any warning on its trajectory's energy.", "known_errors": ["Against 15 barriers of small molecules on Ru, Rh, Ir and NiAl, derived from measurements (three are those of functionals that match molecular beams, one of them RPBE), the mean absolute error was 0.41 eV (46% of the mean size) in rev-vdW-DF2, 0.50 (55%) in r²SCAN+rVV10, 0.35 (39%) in optB88-vdW and 0.16 (18%) in RPBE. On average rev-vdW-DF2 put the 7 from the gas 0.56 eV (77%) too low, the 5 splittings on the surface 0.29 eV (31%) too low and the 3 recombinations 0.28 eV (22%) too high. In rev-vdW-DF2, 29 differences between them of over 0.2 eV (0.87 on average) were 58% off, and 86% had the right sign. So rev-vdW-DF2 missed our pass mark (0.2 eV and 25%, with differences under 50% off and 85% right in sign). RPBE met it. Trends between faces are barely tested. No measured case had a halogen, a precursor or a large ligand, or was on Mo or a silicide.", "In all 26 whole reactions that were checked against tabulated enthalpies (of metal halides, carbonyls and RuO₄), all four methods put the way from the gaseous precursor to the film too far uphill, by a mean 1.6 to 1.9 eV a molecule (47% to 57% of the mean size). Their spread doesn't show this error, and how it's shared among the steps is unknown.", "A random 162 steps were searched again on PET-MAD alone, about three times as hard and from another seed. In rev-vdW-DF2 its top was over 0.1 eV lower (about 14% of a typical barrier) in 24, and that much higher in 11. Only 10 of the lower ones were converged saddles that lead to the products, and those were at most 0.5 eV lower.", "As a test of the program alone, VASP made r²SCAN+rVV10 single points on the same structures for 1099 steps of smaller fragments without spin. Its barriers differed from our DFT code's by a mean 0.004 eV (0.6% of their mean size), and by at most 0.03."], "outcome": "The top is a saddle that was converged on DFT's forces, with a negative curvature along its mode. DFT relaxations from its two sides gave the structures before and after it. Those could stop at 0.05 eV/Å, so either may be a shelf and no true minimum.", "top_above_the_reactants_eV": {"rev-vdW-DF2": 0.75, "r²SCAN+rVV10": 0.76, "optB88-vdW": 0.78, "RPBE": 0.78, "range": "0.03 eV, 4% of their mean size (0.03 eV without RPBE)"}, "reaction_energy_eV": {"rev-vdW-DF2": -1.33, "r²SCAN+rVV10": -1.53, "optB88-vdW": -1.25, "RPBE": -0.34, "range": "1.19 eV, 107% of their mean size (0.28 eV without RPBE)", "signs": "agree"}, "rates": {"about": "By transition-state theory, at kT/h over the highest in free energy of the top and the two sides, with no tunnelling, diffusion or count of equivalent paths. Where two fragments meet, a constant is per site, and is to be multiplied by both coverages. The adsorbate's atoms vibrate harmonically on a rigid slab, with imaginary modes and those under 50 cm⁻¹ raised to that, which understates the entropy of what is loosely bound.", "°C": [200, 300, 400], "forward": {"rev-vdW-DF2_zero_point_change_to_the_top_eV": -0.12, "rev-vdW-DF2_prefactor_over_the_top_at_300_°C_per_s": "2.5e+12", "log10_rate_constant_per_s": {"rev-vdW-DF2": [5.7, 6.9, 7.7], "r²SCAN+rVV10": [5.5, 6.8, 7.6], "optB88-vdW": [5.4, 6.7, 7.5], "RPBE": [5.4, 6.6, 7.5], "range": [0.3, 0.3, 0.2], "range_without_RPBE": [0.3, 0.2, 0.2]}}, "backward": {"rev-vdW-DF2_zero_point_change_to_the_top_eV": -0.18, "rev-vdW-DF2_prefactor_over_the_top_at_300_°C_per_s": "2.1e+14", "log10_rate_constant_per_s": {"rev-vdW-DF2": [-6.1, -2.4, 0.1], "r²SCAN+rVV10": [-8.3, -4.3, -1.4], "optB88-vdW": [-5.5, -2.0, 0.5], "RPBE": [4.1, 6.0, 7.3], "range": [12.4, 10.3, 8.7], "range_without_RPBE": [2.8, 2.3, 1.9]}}}, "in_rev-vdW-DF2": {"apart": {"Pt(MeCp)(CH3)3*": "C to 1 Pt (×3)", "O*": "O to 3 Pt", "Pt(cyclo[C(CH2)CHCHCHCH])(CH3)3*": "Pt to 3 Pt; C to 1 Pt (×5)", "OH*": "O to 2 Pt"}, "along_the_path": {"before": {"eV_against_the_top_on_the_structures_mesh": -0.47, "parting_C14–H16_Å": 1.1, "forming_H16–O27_Å": 2.3, "bonded": "C to 1 Pt (×3); O to 3 Pt"}, "top": {"eV_against_the_top_on_the_structures_mesh": 0.0, "parting_C14–H16_Å": 1.37, "forming_H16–O27_Å": 1.21, "bonded": "C to 1 Pt (×3); O to 3 Pt"}, "after": {"eV_against_the_top_on_the_structures_mesh": -0.26, "parting_C14–H16_Å": 2.07, "forming_H16–O27_Å": 0.99, "bonded": "C to 1 Pt (×3); O to 3 Pt"}}, "at_the_top": {"bonds_to_the_slab_Å": {"C21–Pt(s)": [2.14], "C23–Pt(s)": [2.11], "C25–Pt(s)": [2.15], "O27–Pt(s)": [2.1, 2.12, 2.16]}, "own_bonds_Å": {"Pt1–C2": 2.07, "Pt1–C6": 2.04, "Pt1–C10": 2.04, "C14–H16": 1.37, "Pt1–C18": 2.2, "C14–C18": 1.45, "Pt1–C19": 2.36, "C18–C19": 1.42, "C19–C21": 1.47, "C21–C23": 1.5, "C18–C25": 1.49, "C23–C25": 1.51, "H16–O27": 1.21}, "bader_charge_e": -0.26, "bader_charges_e": {"Pt1": 0.48, "C2": -0.12, "C6": -0.07, "C10": -0.03, "C14": -0.22, "C18": -0.08, "C19": -0.09, "C21": -0.03, "C23": -0.05, "C25": -0.08, "O27": -0.85}, "work_function_eV": {"clean": 5.94, "with_it": 4.4}, "d_band_centre_of_the_bonded_atoms_when_clean_eV": -2.17, "largest_move_of_a_slab_atom_Å": 0.19, "wavenumbers_cm-1": "1090i 27 35 48 69 78 89 102 115 128 141 166 181 188 201 229 294 310 314 345 353 407 480 517 547 555 576 607 609 627 640 751 766 801 803 824 832 845 853 861 878 901 907 921 941 948 985 1042 1155 1190 1193 1201 1210 1219 1242 1255 1267 1292 1389 1394 1397 1401 1411 1418 1421 1453 2924 2931 2942 2955 2995 2997 3012 3022 3024 3030 3051 3059 3068 3087 3090", "structure_Å": "Pt1 0.00 0.00 4.92; C2 0.83 0.88 6.61; H3 0.42 1.89 6.72; H4 1.91 0.93 6.43; H5 0.64 0.31 7.53; C6 0.76 -1.78 5.56; H7 0.14 -2.60 5.17; H8 1.77 -1.83 5.13; H9 0.83 -1.83 6.66; C10 -1.69 -0.31 6.03; H11 -2.44 -0.73 5.36; H12 -1.46 -0.99 6.86; H13 -2.00 0.67 6.42; C14 -0.93 1.81 3.37; H15 -1.81 1.73 4.01; H16 -1.62 2.29 2.29; H17 -0.25 2.65 3.56; C18 -0.36 0.59 2.83; C19 -0.96 -0.70 2.88; H20 -2.02 -0.87 3.05; C21 -0.09 -1.66 2.18; H22 -0.13 -2.71 2.48; C23 1.26 -1.01 2.05; H24 2.08 -1.42 2.66; C25 0.98 0.47 2.18; H26 1.78 1.12 2.55; O27 -2.10 2.58 1.21; Pt(s) -0.77 -1.58 0.15; Pt(s) 2.02 -1.43 0.13; Pt(s) 0.72 1.00 0.12; Pt(s) -2.15 0.84 0.00; Pt(s) -3.67 3.45 0.01; Pt(s) -0.63 3.47 0.00"}}, "notes": ["Pt(MeCp)(CH3)3* is taken as it lands from the gas, with no full bond from its Pt to the slab. A form with one may be much lower, and may be the one in which it lands on another face.", "Whatever has over nine atoms other than H is in a wider cell than the rest. Each energy is taken against its own cell's clean slab."], "doubts": ["Some of these results are doubtful; see the notes after them."], "notes_on_the_results": {"doubts": ["Pt(cyclo[C(CH2)CHCHCHCH])(CH3)3* has a ring that lies on the slab, and holds its Pt by only one carbon, so it's well on the way to splitting."]}, "run_times": ["a search for a fragment's poses with the learned potential PET-MAD (126 atoms): 1,282 s on 16 vCPUs (Intel Xeon).", "a search for a step's saddles with the learned potential PET-MAD (127 atoms): 1,713 s on 16 vCPUs (AMD EPYC).", "rev-vdW-DF2 search for a saddle and its ends in our DFT code, with the learned potential PET-MAD choosing the steps (127 atoms): 3,919 s on 16 vCPUs (AMD EPYC).", "rev-vdW-DF2 relaxation of a slab in our DFT code (100 atoms): 124 s on 16 vCPUs (Intel Xeon).", "rev-vdW-DF2 single point on a slab in our DFT code, with a search for lower electronic states, 3 runs (100 to 127 atoms): 143 to 1,096 s each on 16 vCPUs (AMD EPYC, Intel Xeon).", "r²SCAN+rVV10 single point on a slab in our DFT code, with a search for lower electronic states, 2 runs (100 to 127 atoms): 306 to 379 s each on 16 vCPUs (AMD EPYC).", "optB88-vdW single point on a slab in our DFT code, with a search for lower electronic states, 2 runs (100 to 127 atoms): 60 to 406 s each on 16 vCPUs (AMD EPYC, Intel Xeon).", "RPBE single point on a slab in our DFT code, with a search for lower electronic states, 2 runs (100 to 127 atoms): 179 to 215 s each on 16 vCPUs (Intel Xeon).", "searches for saddles and their ends with a learned potential, and not DFT (127 atoms): 22 s on one shared H100.", "rev-vdW-DF2 force constants of an adsorbate by finite differences in our DFT code, 5 runs (127 atoms): 1,229 to 3,339 s each on 16 vCPUs (AMD EPYC, Intel Xeon)."]}